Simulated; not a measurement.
{"formula": "In3AsSe6", "space_group": "P-1", "property": "band gap under pressure", "method": {"name": "r²SCAN+rVV10, from cells of slightly less and more volume with the shape and atoms relaxed, at 0 K", "program": "dft", "known_error": "In our tests of r²SCAN on nine mostly stiff crystals without moments, the gap's dE/d ln V was on average 1.0 eV from the measured one and its dE/dP 7 meV per GPa, though a soft crystal's error per GPa can be many times that."}, "caution": "Some of these results are doubtful; see the notes after them.", "structure": {"cell": {"a": 4.043, "b": 11.41, "c": 12.851, "alpha": 108.5, "beta": 92.4, "gamma": 102.27}, "sites": [["In", "2i", 0.0411, 0.1721, 0.1185], ["In", "2i", 0.2369, 0.6769, 0.2775], ["In", "2i", 0.347, 0.6409, 0.6429], ["As", "2i", 0.1261, 0.0899, 0.7663], ["Se", "2i", 0.0459, 0.192, 0.3383], ["Se", "2i", 0.2651, 0.5461, 0.4054], ["Se", "2i", 0.2572, 0.9506, 0.0939], ["Se", "2i", 0.2898, 0.3358, 0.8579], ["Se", "2i", 0.2704, 0.9144, 0.3806], ["Se", "2i", 0.3694, 0.6657, 0.8599]], "relaxed_in": "r²SCAN+rVV10", "starting_structure": "a calculated one from the Alexandria database"}, "values": {"gap_slope_with_pressure_meV_per_GPa": null, "gap_slope_with_log_volume_eV": null, "least_direct_gap_slope_with_log_volume_eV": null, "hydrostatic_bulk_modulus_GPa": null}, "ground_state": {"method": "r²SCAN+rVV10", "program": "dft", "energy_above_hull_meV_per_atom": 35, "band_gap_eV": 1.04, "magnetic_order": "none"}, "notes_on_the_results": {"notes": ["Under pressure the structure rearranges, with atoms moving by up to 0.14 Å, so the numbers that follow may be far off, and don't count as results. With 2% less and more volume (steps of 0.02 in ln V), and the shape and atoms relaxed, the pressure changes by +0.38 and −0.50 GPa, which is a bulk modulus of 22.0 GPa. Each 1% of volume changes a by 0.14%, b by −0.08% and c by 0.73%, and the angles too. The r²SCAN+rVV10 gap changes by +14 meV when squeezed and by −2 meV when stretched. Those make no single slope. The squeezed side alone gives a dE/d ln V of −0.72 eV and the stretched side −0.10, and neither counts as a result. The least direct gap changes by −144 meV when squeezed and by −12 meV when stretched. Those make no single slope. The squeezed side alone gives a dE/d ln V of 7.19 eV and the stretched side −0.59, and neither counts as a result.", "The remaining notes are on the crystal's structure and ground state.", "The crystal's relaxation moved far from the starting structure.", "The crystal's strongest bonds, judged by their lengths, formed layers before its relaxation, and now form a three-dimensional network.", "At its size, the gap in r²SCAN+rVV10 is typically 20 to 40% too narrow, by our tests, and can be under half the real one."]}, "run_times": {"this_property": ["r²SCAN+rVV10 relaxation in a fixed cell, 11 runs (20 atoms, 90 k-points): from 71 s (4 steps) to 4.2 min (7 steps) on 16 vCPUs (AMD EPYC), summing to 27 min.", "r²SCAN+rVV10 single point with band energies, 3 runs (20 atoms, 20 k-points): from 19 s to 28 s (both of those: bands at 34 k-points) on 16 vCPUs (AMD EPYC), summing to 66 s.", "Together these used 7.5 vCPU-hours."]}}